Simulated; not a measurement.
{"formula": "LaHBrCl", "space_group": "R3m", "property": "relaxed structure and formation energy", "method": {"name": "r²SCAN+rVV10", "program": "dft", "known_error": "On layered crystals in our tests, it missed measured formation enthalpies by 0.08 eV per atom and volumes by 1.9% on average. Its competing phases and elements may have used any of our builds. Put on one zero, their energies agreed within 0.13 meV per atom in nine of ten, but about one magnetic run in fifty ended in another state."}, "notes": ["A learned potential took the relaxation's first steps, and DFT finished it. No distortion of lower symmetry was looked for, except any that an order of spins or orbitals brings, so the crystal may be unstable against one.", "The hull is built from a list of measured and predicted phases of these elements, in the same method. Most of those were relaxed by a learned potential and then loosely by DFT, which in a few left the potential's cell as it was.", "The formation energy leaves out zero-point energy, which matters with so much hydrogen.", "Our list of phases has no other structure of this formula, so none was compared.", "The gap of a halide in r²SCAN+rVV10 is typically 25 to 35% too narrow, by our tests."], "structure": {"cell": {"a": 4.068, "c": 20.093}, "sites": [["La", "3a", 0, 0, 0], ["H", "3a", 0, 0, 0.3344], ["Br", "3a", 0, 0, 0.7649], ["Cl", "3a", 0, 0, 0.5798]], "relaxed_in": "r²SCAN+rVV10", "before_relaxation": {"source": "a calculated one from the Alexandria database", "space_group": "R3m", "cell": {"a": 4.09, "c": 21.872}, "sites": [["La", "3a", 0, 0, 0], ["H", "3a", 0, 0, 0.3346], ["Br", "3a", 0, 0, 0.757], ["Cl", "3a", 0, 0, 0.5869]]}}, "values": {"formation_energy_eV_per_atom": -2.001, "energy_above_hull_meV_per_atom": 0, "cohesive_energy_eV_per_atom": 4.34, "band_gap_eV": 4.44, "gap_is_direct": false, "least_direct_gap_eV": 4.45, "density_g_per_cm3": 4.42, "volume_Å3_per_atom": 23.99, "magnetic_order": "none", "dimensions_of_bonding": 2, "is_polar": true, "nearest_neighbours_Å": {"La–H": 2.35, "La–Cl": 2.93, "H–Br": 3.05}, "neighbours": {"La": "3 H at 2.35 Å, 3 Cl at 2.93 Å and 3 Br at 3.07 Å", "H": "3 La at 2.35 Å", "Br": "3 H at 3.05 Å and 3 La at 3.07 Å", "Cl": "3 La at 2.93 Å"}, "lowest_mixture_of_other_formulas": [{"formula": "LaHBr2", "space_group": "P6_3/mmc", "share_of_atoms": 0.5, "formation_energy_eV_per_atom": -1.835, "structure_is_from": "the Materials Project"}, {"formula": "LaHCl2", "space_group": "P6_3/mmc", "share_of_atoms": 0.5, "formation_energy_eV_per_atom": -2.167, "structure_is_by_analogy": true}], "energy_above_that_mixture_meV_per_atom": 0}, "notes_on_the_results": {"notes": ["Through its 3 H, 3 Br and 3 Cl, La shares faces with 6 La.", "The strongest bonds, judged by their lengths, form layers, and the shortest contact between those is Br–Cl at 3.79 Å.", "The formation energy is relative to double hcp La, H₂ molecules, solid Br₂ and Cl₂ molecules.", "No moments survive from a start with parallel spins.", "The band gap is indirect, from a point near k = (0.03, 0.07, 1.47) to the zone-boundary point k = (0, 0, 1.5). At their nearest, the two edges' k-points lie 0.16 Å⁻¹ apart. The least direct gap lies at the zone-boundary point k = (0, 0, 1.5). Here k is in the reciprocal axes of the conventional cell."]}, "run_times": {"relaxation_and_ground_state": ["The learned potential PET-MAD, first guess at the structure, which DFT may not use (4 atoms): 10 s on 4 vCPUs (AMD EPYC).", "r²SCAN+rVV10 single point (4 atoms, 108 k-points, spin-polarised): 7 s on 4 vCPUs (AMD EPYC).", "r²SCAN+rVV10 relaxation, 2 runs (4 atoms): 12 s (108 k-points, 7 steps) and 14 s (500 k-points, 3 steps) on 4 vCPUs (AMD EPYC).", "r²SCAN+rVV10 single point with band energies, 3 runs (4 atoms, 108 k-points): from 6 s (bands at 7 k-points) to 9 s (bands at 68 k-points) on 4 vCPUs (AMD EPYC), summing to 23 s.", "Together these used 4.4 vCPU-minutes."]}}